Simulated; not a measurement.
{"formula": "Y2AgNpO8", "space_group": "C2/m", "property": "refractive index and optical absorption", "method": {"name": "r²SCAN by independent particles, moved to HSE06's gap, without excitons, local fields, phonons or spin–orbit coupling", "program": "dft", "known_error": "In our tests on 54 crystals with direct gaps over 1.2 eV, it missed the refractive index measured below the gap by 3% on average, while Abbe numbers were about a quarter too high, and absorption near the edge was often only half the measured."}, "notes": ["The onsets share the error of HSE06's gap. In our three tests on gaps that end in an empty f level, HSE06 without spin–orbit coupling lay 0 to 1.1 eV above the measured optical gap.", "Coordinates of k are in the reciprocal axes of the conventional cell.", "The remaining notes are on the crystal's structure and ground state.", "Where empty 5f levels set the gap, that in r²SCAN can be far narrower than a hybrid functional's, and we haven't tested it against measurement.", "With spin–orbit coupling a gap in r²SCAN is usually too narrow, so it needn't be nearer the real one than the gap without."], "caution": "Some of these results are doubtful; see the notes after them.", "values": {"refractive_index_at_long_wavelengths": 2.24, "electronic_permittivity": 5.02, "refractive_index_at_589_nm": 2.39, "refractive_index_at_589_nm_by_polarisation": {"at 21° from a": 2.09, "at 29° from c": 2.46, "along b": 2.59}, "birefringence_at_long_wavelengths": 0.39, "birefringence_at_589_nm": 0.502, "abbe_number": null, "onset_of_direct_absorption_at_1_per_μm_eV": 2.75, "onset_above_band_gap_eV": 0.55, "onset_of_direct_absorption_at_10_per_μm_eV": 3.23, "direct_absorption_at_589_nm_per_μm": 0, "efficiency_of_an_ideal_solar_cell_0.5_μm_thick_by_direct_absorption_percent": 7.1}, "structure": {"cell": {"a": 7.295, "b": 6.758, "c": 7.069, "beta": 97.31}, "sites": [["Ag", "2a", 0, 0, 0], ["Y", "4i", 0.4641, 0, 0.2348], ["Np", "2c", 0, 0, 0.5], ["O", "4g", 0, 0.2958, 0], ["O", "4h", 0, 0.2944, 0.5], ["O", "4i", 0.1596, 0, 0.2525], ["O", "4i", 0.2119, 0, 0.6767]], "relaxed_in": "r²SCAN", "starting_structure": "a calculated one from the Alexandria database"}, "ground_state": {"method": "r²SCAN", "program": "dft", "energy_above_hull_meV_per_atom": 80, "magnetic_order": "none"}, "notes_on_the_results": {"notes": ["Every transition is moved up by 1.26 eV, which makes the least direct gap 2.25 eV, as in HSE06. The band gap in HSE06 is 2.21 eV, and without phonons nothing is absorbed between the two.", "The transition across r²SCAN's least direct gap, at the zone-boundary point k = (1, 0, 0), is forbidden or nearly so: its Kane energy 2|p|²/m is under 0.01 eV. The first transition at that point whose mean Kane energy is 1 eV or more lies 1.57 eV higher.", "Direct absorption that is under 1 per μm, but can still matter in a thick piece, begins at the least direct gap of 2.25 eV.", "Some polarisation reaches 1 per μm at 2.73 eV, and at 3.01 eV all of them do, a spread of 0.28 eV. The first polarisation lies at 26° from c and the last at 28° from c, 2° apart. In between, the strongest absorption falls back to 1.1 per μm, at 2.82 eV.", "Up to 9 eV, the mean ε₂, smoothed by 0.1 eV, has peaks of 5.8 at 4.2 eV and 4.0 at 5.4 eV.", "The mean index rises by 0.1494 from 656 to 486 nm, for an Abbe number of 9.3, which doesn't count, since the crystal absorbs at or near those wavelengths.", "Sunlight (AM1.5G) offers 10.5 mA/cm² above the band gap of 2.21 eV, of which a film 500 nm thick on a mirror, with no reflection at its front, absorbs 4.1. With only the radiative loss of a perfect absorber with that gap, a film's efficiency would be 7.1%. That is as uncertain as the absorption near the edge.", "The shift exceeds the gap that it corrects, so the strength of the absorption near the edge is uncertain. With an empty 5f shell, the real absorption can begin far under HSE06's gap. UO₃'s begins about 1 eV under it (Wei et al., Chem. Sci. 16, 6744, 2025), and uranyl salts absorb from 2.5 eV (Skrodzki et al., Sci. Rep. 8, 11629, 2018), though our HSE06 gives UO₂F₂ a gap of 5.0 eV. If p, d or f levels of Np form a band edge, spin–orbit coupling mixes them, which can brighten a weak or forbidden transition, though not one that parity forbids, and can shrink the spread between polarisations. r²SCAN misplaces the f levels of Np, so the transitions from or to them are unreliable."]}, "run_times": {"this_property": ["HSE06 single point with band energies (12 atoms, 96 k-points, bands at 3 k-points): 1.8 min on 16 vCPUs (Intel Xeon).", "r²SCAN single point with independent-particle optics, 2 runs (12 atoms, 192 k-points): 35 s (1 k-point for the optics, 39 empty bands) and 10 min (60 empty bands, k·p interpolation between the k-points) on 4 vCPUs (Intel Xeon).", "Together these used 72 vCPU-minutes."]}}